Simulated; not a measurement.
{"formula": "SrBiO2(NO3)", "space_group": "Cm", "property": "elastic stiffness", "method": {"name": "r²SCAN, from the stresses under strains of about 1% with the atoms relaxed, at 0 K", "program": "dft", "known_error": "In our tests of r²SCAN on semiconductors and insulators without moments, the bulk modulus was typically 6% from the measured one (167 crystals), and the shear modulus 4%, mostly too high (57)."}, "notes": ["The constants are the independent ones, in Voigt's notation, with x along a and y in the plane of a and b.", "The first three moduli are a polycrystal's, as Hill's means of Reuss's and Voigt's bounds, and they give the sound speeds and the Debye temperature. The hydrostatic bulk modulus is a single crystal's, in the limit of zero pressure. The minimum conductivity is Cahill's estimate of what vibrations alone would carry in the same solid fully disordered, at high temperature, and isn't the crystal's.", "An elastically stable crystal can still have unstable vibrations.", "The values leave out spin–orbit coupling."], "caution": "The crystal's structure or ground state is in some doubt; see the notes after the results.", "structure": {"cell": {"a": 5.688, "b": 14.468, "c": 5.83, "beta": 90.49}, "sites": [["Sr", "4b", 0, 0.1569, 0], ["Bi", "4b", -0.0013, 0.3187, 0.4971], ["N", "2a", 0.479, 0, 0.0293], ["N", "2a", 0.9817, 0, 0.5257], ["O", "2a", 0.0501, 0, 0.7326], ["O", "2a", 0.2827, 0, 0.1253], ["O", "4b", 0.0749, 0.4246, 0.9819], ["O", "4b", 0.2475, 0.2484, 0.7278], ["O", "4b", 0.2476, 0.2493, 0.2672], ["O", "4b", 0.4475, 0.4249, 0.4265]], "relaxed_in": "r²SCAN", "starting_structure": "a calculated one from the Alexandria database"}, "values": {"bulk_modulus_GPa": 48.1, "shear_modulus_GPa": 22.9, "young_modulus_GPa": 59.3, "poisson_ratio": 0.29, "elastically_stable": true, "elastic_constants_GPa": {"C11": 116, "C12": 26.4, "C13": 23.0, "C22": 62.2, "C23": 33.5, "C33": 99.6, "C44": 19.7, "C55": 17.2, "C66": 19.6, "C15": -3.5, "C25": 0.0, "C35": 1.6, "C46": -0.8}, "density_g_per_cm3": 5.41, "hydrostatic_bulk_modulus_GPa": 46.8, "bulk_modulus_bounds_GPa": [46.8, 49.3], "shear_modulus_bounds_GPa": [21.5, 24.3], "universal_anisotropy_index": 0.7, "bulk_over_shear_modulus": 2.1, "young_moduli_along_x_y_z_GPa": [103, 47.8, 80.6], "linear_compressibilities_along_x_y_z_per_TPa": [5.07, 11.2, 5.1], "longitudinal_sound_speed_km_per_s": 3.81, "transverse_sound_speed_km_per_s": 2.06, "mean_sound_speed_km_per_s": 2.3, "debye_temperature_K": 277, "minimum_lattice_thermal_conductivity_W_per_m_K": 0.73}, "ground_state": {"method": "r²SCAN", "program": "dft", "energy_above_hull_meV_per_atom": 0, "magnetic_order": "none"}, "notes_on_the_results": {"notes": ["The remaining notes are on the crystal's structure and ground state.", "Learned potentials relaxed some other structures of this formula and put them higher, and DFT didn't calculate them, so one may still be lower.", "Without spin–orbit coupling, a wide gap in r²SCAN of an oxide of Bi is typically within about 10% of the measured edge of absorption."]}, "run_times": {"this_property": ["r²SCAN relaxation in a fixed cell for the elastic constants, 9 runs (16 atoms, 72 k-points): from 13 s (3 steps) to 30 s (7 steps) on 16 vCPUs (AMD EPYC), summing to 3.6 min."]}}